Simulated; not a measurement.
{"material": "amorphous AlYO₃ on 4H-SiC", "family": "amorphous insulators on GaN and silicon carbide", "design": {"channel": "4H-SiC", "host": "Y", "guest": "Al", "share": 0.5, "nitrogen": 0}, "what": "band alignment of amorphous AlYO₃ on 4H-SiC(0001)", "method": "The line-up is the mean of 10 stacks in r²SCAN, and the insulator's edges are the median of 6 vibrating cells in dielectric-dependent PBE0. All were quenched with the learned potential PET-MAD. The channel's edges are HSE06's, with spin–orbit coupling. The code is our DFT code, but for the channel's lattice and spin–orbit shift and the permittivity, which are VASP's. The interfaces are abrupt, with no interlayer. A stack has a gap if r²SCAN gives it over 0.3 eV at its one k-point. The others are averaged in, and the barriers are unsound if they are the majority. The optical permittivity is from r²SCAN in VASP.", "check_against_measurements": {"summary": "Barriers for holes were compared with 18 photoemission values from three groups, mostly of simple oxides on GaN. A change of insulator within one group's values was 0.63 eV off, against 1.03 eV for predicting no change, but among the metal oxides alone it was hardly better than predicting no change. Barriers for electrons failed the same check (1.6 eV off, no better than no change), and oxynitrides, the interface's own dipole and the other properties are unchecked.", "properties": {"barrier for holes": {"bar": "missed, with an error in a change of 0.63 eV, where 0.5 was allowed and predicting no change gives 1.03", "least_change_taken_as_resolved": "0.65 eV"}}, "failed": {"barrier for electrons": "an error in a change of 1.63 eV, against a bar of 0.50 and 1.60 for predicting no change"}}, "known_limit": "Against 12 measured cases on GaN and SiC, ten of this method's conduction edges were within about 0.8 eV, as often high as low. MgO's was about 3 eV too low, and that of an oxide of Al and Ti 1.5 eV too high. So a change in the barrier for electrons between insulators was no better than predicting none.", "caveats": ["By our own rule, a cell is partly crystallised if its cations' strongest Bragg peak is over half a perfect crystal's. Glassy ones have 0.15 to 0.4 of it, and some lie between.", "The hybrid's gaps of these glasses can miss those of real films by about 2 eV either way. Silica's is 9.9 eV against a measured 8.9 (Afanas'ev and Stesmans, 2000), and MgO's barriers on GaN are 2.3 eV for holes and 0.1 for electrons, against a measured 1.2 and 2.8 (Supardan and colleagues, 2019)."], "against_photoemission": "This very pair wasn't compared. In the check's Al₂O₃ on 4H-SiC, the insulator's conduction edge over the channel's valence edge is 0.82 eV below one group's measured value, and the barrier for holes is 0.71 eV above one group's measured value. In the check's Al₂Hf₂O₇ on 4H-SiC, the insulator's conduction edge over the channel's valence edge is 0.24 eV below one group's measured value, and the barrier for holes is 1.01 eV above one group's measured value. This design may miss by another amount.", "percent_of_stacks_with_a_gap": 100.0, "channel_gap_ev": 3.137, "values": {"electron_barrier_ev": 0.701, "hole_barrier_ev": 2.58, "insulator_gap_ev": 6.418, "density_g_cm3": 4.063, "optical_permittivity": 3.221}, "standard_errors_of_sampling": {"electron_barrier_ev": 0.1, "hole_barrier_ev": 0.091, "insulator_gap_ev": 0.089, "density_g_cm3": 0.043, "optical_permittivity": 0.025}, "partly_crystallised_but_counted_with_the_rest": {"stacks": "0 of 10", "cells_of_the_glass": "0 of 6"}, "definitions": "The barrier for holes is the channel's valence edge less the insulator's, and that for electrons is the insulator's conduction edge less the channel's. By our own rule, the glass's valence edge passes over one filled level for every 20 anions, which in oxides usually puts it 0.2 to 0.7 eV under the highest, and with nitrogen can put it further. Its conduction edge passes over up to as many empty levels that are spread over fewer than ten atoms.", "run_times": ["r²SCAN and HSE06 on the channel's crystal in our DFT code (8 atoms): 8 s on 16 vCPUs (Intel Xeon).", "melt, quench and vibrations of the glass with PET-MAD, 6 runs (110 atoms): 1,494 to 2,301 s each on 4 vCPUs (AMD EPYC).", "r²SCAN relaxation of the glass in our DFT code, 6 runs (110 atoms): 90 to 662 s each on 16 vCPUs (AMD EPYC, Intel Xeon).", "levels of the glass in our DFT code, once with HSE06 and twice with dielectric-dependent PBE0, 6 runs (110 atoms): 173 to 328 s each on 16 vCPUs (AMD EPYC, Intel Xeon).", "melt and quench of the insulator on the channel with PET-MAD, 10 runs (280 atoms): 1,130 to 1,272 s each on 16 vCPUs (AMD EPYC).", "r²SCAN relaxation of the stack in our DFT code, 10 runs (376 atoms): 143 to 517 s each on 16 vCPUs (AMD EPYC, Intel Xeon)."]}